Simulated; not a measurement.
{"title": "Later ligand exchange, on hydroxylated monoclinic ZrO₂(001), with 7.5 bridging OH per nm²: first Ta(NMe₂)₅ binds at O–H and loses NMe₂ as HNMe₂; and in this step the grafted group loses NMe₂ as HNMe₂ to another O–H", "sort": "later ligand exchange", "process": "Steps of this sort occur in a precursor's half-cycle of atomic layer deposition. These molecules and this surface are one of many combinations that were calculated for comparison, and need not be a working process.", "equation": "O–H* + O–Ta(NMe₂)₄* → (O)₂Ta(NMe₂)₃* + HNMe₂", "notation": "A star marks what is bound to the surface. The atoms before a grafted atom count the surface's hydrogens that its ligands have taken, and it may be bonded to more. NMe₂ is dimethylamido.", "surface": "hydroxylated monoclinic ZrO₂(001), with 7.5 bridging OH per nm², carrying the product of O–H* + Ta(NMe₂)₅ → O–Ta(NMe₂)₄* + HNMe₂. Its Ta atom is bonded to two O of the face's own", "molecules": ["Ta(NMe₂)₅, pentakis(dimethylamido)tantalum (PDMAT)", "HNMe₂, dimethylamine"], "series": [{"series": "on several surfaces: first Ta(NMe₂)₅ binds at X–H and loses NMe₂ as HNMe₂; and in this step the grafted group loses NMe₂ as HNMe₂ to another X–H", "what_changes": "the surface", "here": "hydroxylated monoclinic ZrO₂(001), with 7.5 bridging OH per nm²"}, {"series": "on hydroxylated monoclinic ZrO₂(001), with 7.5 bridging OH per nm²: first TaL₅ binds at O–H and loses L as HL; and in this step the grafted group loses L as HL to another O–H", "what_changes": "the ligand L", "here": "NMe₂"}, {"series": "on hydroxylated monoclinic ZrO₂(001), with 7.5 bridging OH per nm²: Ta(NMe₂)₅ loses one NMe₂ after another, the first as it arrives from the gas", "what_changes": "the number of ligands already lost", "here": 1}], "method": {"slab": "The slab was cut from the bulk crystal, with 4 trilayers, of which the lowest is held. Water was split on it, at places that were sought with the learned potential PET-MAD and ranked in r²SCAN+rVV10. Its back has the same ending, which is held too. The cell has r²SCAN+rVV10's own lattice constants. For this record DFT relaxed all but the 36 held atoms of the slab's 156 (TaZr₃₂C₈H₃₉N₄O₇₂), in a periodic cell of 10.26 by 10.46 Å at 90° (1.07 nm²) that is 30 Å high. Any DFT that went into making the slab beforehand, as for its lattice constants, was done in our DFT code, another plane-wave PAW code.", "dft": "Plane-wave PAW DFT in VASP 6.6.1, with a cutoff of 500 eV, the Γ point alone, Gaussian smearing of 0.01 eV and a dipole correction. Each gas is one molecule in a box, at the same cutoff. The PAW datasets are VASP's C_GW_new, H_GW, N_GW_new, O_GW_new, Ta_sv_GW and Zr_sv_GW, whose projectors are applied in real space on slabs. Structures were converged on r²SCAN+rVV10's own forces, to 0.03 eV/Å unless a doubt says otherwise, by our optimiser, in which a learned potential only chooses the next point, or for some of this step's minima by a preconditioned L-BFGS on DFT's forces alone. Each energy is then a single point from a fresh start, with its total moment held at a whole number. Where a closed shell on a slab had orbitals that polarise easily, or a narrow gap, a start with opposed moments was tried too, and a triplet if that won, if the gap was narrow or, in r²SCAN+rVV10, if one atom had filled and empty levels close together. A molecule with a small gap was tried at other total moments. Other methods began from r²SCAN+rVV10's moments, and on a slab kept an open shell's total. The lowest state is given, and that search can miss a lower one. The values in HSE06-D3(BJ), rev-vdW-DF2 and RPBE are such single points on r²SCAN+rVV10's structures, and not those methods' own minima or saddles. RPBE has no dispersion term, so can put a state that dispersion binds, as it does a large adsorbed molecule, far too high. The values on a finer k-mesh are single points on the same structures. Short launches in RPBE start each run, seed its spins, and print the charges of r²SCAN+rVV10's orbitals, which they then hold still. Their energies and forces, of which VASP can warn, aren't used.", "search": "Paths were searched with the potential PET-MAD (PET-MAD-S 1.6, learned from r²SCAN without spin), with D3(BJ) added. From 36 choices of reacting atoms it relaxed 228 poses with the bonds half made, tried to climb from 33 of them to saddles, and drove the bonds from 20 other starts, and found 16 paths, repeats included. The choices were of these sorts: at an OH bonded to two Zr, with that group's own hydrogen; at an OH bonded to two Zr, with the proton of a neighbour, an OH bonded to two Zr; at an O atom bonded to three Zr, with the proton of a neighbour, an OH bonded to two Zr; at an O atom bonded to two Zr, with the proton of a neighbour, an OH bonded to two Zr; with the proton of an OH bonded to two Zr, the Ta keeping the bonds that it has. A second learned potential made 181 further searches for saddles. 5 of the lowest paths were then tried in DFT. The record gives one that runs downhill from the gas if there is one, and otherwise the lowest, preferring those without side reactions. Each saddle has a negative curvature in DFT, and was followed down on both sides. A lower path, or another reaction altogether, may exist. For the product, DFT also began from a like step's form, with this step's elements put in and relaxed on a learned potential.", "zero_point_terms": "They are harmonic, from the vibrations of 14 atoms at and around the reacting bonds, with all the others held. Each is for r²SCAN+rVV10's own states, and needn't suit a method whose value is between others. DFT's are from central differences of 0.03 Å, which soften the turning of an X–H, so that a free H₂'s or HF's reads up to about 200i cm⁻¹. "}, "known_errors": ["This sort of step missed our check against measurements. Against 4 measured apparent activation energies, of silanes with silica's OH and of water with Al–CH₃, with zero-point terms added, r²SCAN+rVV10 was off by 0.27 eV on average (31% of their mean size), and too low in 2. On the same structures the error was 0.26 eV (30%) in HSE06-D3(BJ), 0.28 eV (33%) in rev-vdW-DF2, 0.48 eV (56%) in RPBE. Of 5 differences over 0.3 eV between those cases, r²SCAN+rVV10 had the right sign in 3, and was off by 0.45 eV (55%) on average. One reference was measured in supercritical CO₂, and one is our slope through two measured rates. No barrier of a metal precursor, or on a nitride, was checked. As a rough test of energies, one molecule's ligand exchanges in r²SCAN+rVV10 released this share of a whole cycle's measured heat, which includes the film's condensation: 72% for Al₂O₃. These checks, and any counts of repeated searches, are from calculations in our DFT code, another code. On our DFT code's structures for 81 cases, VASP's barriers and energies differed from that code's by a mean 0.016 eV in r²SCAN+rVV10 (1.4% of their mean size), by 0.009 eV or less in HSE06-D3(BJ) and RPBE (under 1%), and by 0.031 eV in rev-vdW-DF2 (3%). In the 38 quickest of 64 cases that were repeated whole, r²SCAN+rVV10's values differed by a median 0.013 eV (1%). But three of those searches ended with another path or site, and had values up to fourfold, or 1.5 eV, apart.", "In 97 random steps of this kind, searched with one potential, a second search with twice the tries found a path more than 0.1 eV lower, or one with no barrier, in 16, where barriers averaged 0.9 eV. Three slower ones hadn't ended, and neither search can find a mechanism that wasn't among its routes.", "In our DFT code, a finer k-mesh moved barriers and reaction energies by under 0.01 eV on average (under 1%), and by 0.17 eV at most.", "Energies are electronic ones, extrapolated to no smearing, with no zero-point, thermal or entropy terms and no spin–orbit coupling. They hold for this slab and coverage, and the slab's size wasn't varied for this case."], "doubts": ["Some of these results are doubtful; see the notes after them."], "reacting_bonds": {"site_and_mechanism": "with the proton of an OH bonded to two Zr, the Ta keeping the bonds that it has", "bonds_to_form": ["H109–N140"], "bonds_to_break": ["O101–H109"], "bonds_free_to_break_or_stay": ["Zr95–N140", "Ta120–N140"]}, "outcome": "One saddle was found on the path. The path's largest rise is from the path's end to the products apart.", "values": [{"quantity": "barrier", "definition": "The energy of the saddle less that of the surface before the step. The path itself starts 0.12 eV above the latter, and no barrier between those two was calculated.", "eV": {"r²SCAN+rVV10": 0.12, "HSE06-D3(BJ)": 0.07, "rev-vdW-DF2": 0.02, "RPBE": -0.41, "r²SCAN+rVV10 on a finer k-mesh": 0.1}, "agreement": "The slab's 3 methods with dispersion span 0.10 eV, or 83% of r²SCAN+rVV10's value. RPBE, without dispersion, has the opposite sign to r²SCAN+rVV10.", "zero_point_term_to_add_eV": {"r²SCAN+rVV10": -0.08}}, {"quantity": "reverse barrier", "definition": "The energy of the saddle less that of the path's end.", "eV": {"r²SCAN+rVV10": 0.53, "HSE06-D3(BJ)": 0.52, "rev-vdW-DF2": 0.57, "RPBE": 0.77, "r²SCAN+rVV10 on a finer k-mesh": 0.52}, "agreement": "The slab's 3 methods with dispersion span 0.05 eV, or 9% of r²SCAN+rVV10's value.", "zero_point_term_to_add_eV": {"r²SCAN+rVV10": -0.11}}, {"quantity": "largest rise, with further reactions", "definition": "Each method's own largest rise from one state to a later one, between the reactants and the products, among the states that it calculated. In r²SCAN+rVV10 it's from the path's end to the products apart. It isn't that of the equation as written, since other bonds have changed too (in the surface after the step, Zr99–N122 parted).", "eV": {"r²SCAN+rVV10": 0.65, "HSE06-D3(BJ)": 0.57, "rev-vdW-DF2": 0.53, "RPBE": 0.0, "r²SCAN+rVV10 on a finer k-mesh": 0.67}, "agreement": "The slab's 3 methods with dispersion span 0.12 eV, or 18% of r²SCAN+rVV10's value.", "zero_point_term_to_add_eV": {"r²SCAN+rVV10": -0.1}}, {"quantity": "reaction energy, with further reactions", "definition": "The energy of the products apart less that of the surface before the step. It's negative where the step releases energy. The surface after was relaxed from this path's end, and may not be in its lowest form. It isn't that of the equation as written, since other bonds have changed too (in the surface after the step, Zr99–N122 parted).", "eV": {"r²SCAN+rVV10": 0.24, "HSE06-D3(BJ)": 0.12, "rev-vdW-DF2": -0.02, "RPBE": -2.03, "r²SCAN+rVV10 on a finer k-mesh": 0.25}, "agreement": "The slab's 3 methods with dispersion lie on both sides of zero, and span 0.26 eV, or 108% of r²SCAN+rVV10's value. RPBE, without dispersion, has the opposite sign to r²SCAN+rVV10.", "zero_point_term_to_add_eV": {"r²SCAN+rVV10": -0.07}}, {"quantity": "reaction energy to the lowest product found", "definition": "The same equation's energy, to the lowest product found, which DFT relaxed from a form that this or a like step had reached. This case's series take this value. Its route or site, before it relaxed: with the Ta on its first anchor and the step's O, having left one bare O for another. In it O101 is bonded to Ta120, Zr95 and Zr98; O106 is bonded to Ta120, Zr100 and Zr96; Ta120 is bonded to O115, N149, O101, N122, O106 and N131.", "eV": {"r²SCAN+rVV10": -0.55, "HSE06-D3(BJ)": -0.68, "rev-vdW-DF2": -0.66, "RPBE": -2.09, "r²SCAN+rVV10 on a finer k-mesh": -0.54}, "agreement": "The slab's 3 methods with dispersion agree on the sign, and span 0.13 eV, or 24% of r²SCAN+rVV10's value. RPBE, without dispersion, has the same sign as r²SCAN+rVV10."}, {"quantity": "reaction energy before anything leaves", "definition": "The energy of the path's end less that of the surface before the step.", "eV": {"r²SCAN+rVV10": -0.41, "HSE06-D3(BJ)": -0.45, "rev-vdW-DF2": -0.54, "RPBE": -1.19, "r²SCAN+rVV10 on a finer k-mesh": -0.42}, "agreement": "The slab's 3 methods with dispersion agree on the sign, and span 0.13 eV, or 32% of r²SCAN+rVV10's value. RPBE, without dispersion, has the same sign as r²SCAN+rVV10.", "zero_point_term_to_add_eV": {"r²SCAN+rVV10": 0.03}}, {"quantity": "desorption energy of what leaves, with further reactions", "definition": "The energy of the products apart less that of the path's end. It includes the surface's relaxation afterwards, and no barrier to it was searched for. It isn't that of the equation as written, since other bonds have changed too (in the surface after the step, Zr99–N122 parted).", "eV": {"r²SCAN+rVV10": 0.65, "HSE06-D3(BJ)": 0.57, "rev-vdW-DF2": 0.53, "RPBE": -0.84, "r²SCAN+rVV10 on a finer k-mesh": 0.67}, "agreement": "The slab's 3 methods with dispersion agree on the sign, and span 0.12 eV, or 18% of r²SCAN+rVV10's value. RPBE, without dispersion, has the opposite sign to r²SCAN+rVV10.", "zero_point_term_to_add_eV": {"r²SCAN+rVV10": -0.1}}], "notes": ["No rate is given, since the barrier or the vibrations that were calculated don't support one.", "HSE06-D3(BJ)'s exact exchange is on VASP's coarser grid (PRECFOCK = Fast). "], "states": {"about": "All of these are r²SCAN+rVV10's, unless a key names another method. An atom's number is its place in the cell, and a bonded neighbour is any atom within about 1.3 times the sum of the covalent radii, which at a saddle can be a mere contact. Energies count from the surface before the step, with any arriving gas far away. An imaginary wavenumber is from DFT's curvature along a direction that the optimiser's model gave, so its size is roughly a lower limit. A slab's gap and edges are those of the whole thin slab at its k-points, surface states and underside included, so they aren't the material's own. Where a molecule has no bound empty level, its LUMO is a state of its box. The dipole is the whole cell's, and is positive where its positive end is on top. Bader's charges are from VASP's smooth valence density, in basins that critic2 found, and in tests lay up to 0.23 e from those of our DFT code (about 6% of Si's, and 10% of H's). ", "in_order": [{"state": "the surface before the step", "is": "a minimum", "energy_eV": 0.0, "lengths_Å": {"H109–N140": 3.08, "O101–H109": 1.0, "Zr95–N140": 2.66, "Ta120–N140": 2.15}, "bonded_neighbours_Å": {"Zr95": "O92 2.04, O107 2.13, O101 2.13, O115 2.22, O77 2.25, O87 2.27, O83 2.35, N140 2.66", "O101": "H109 1.00, Zr98 2.12, Zr95 2.13", "H109": "O101 1.00", "Ta120": "O115 2.01, O107 2.12, N131 2.03, N149 2.03, N140 2.15, N122 2.16, C123 2.79", "N140": "C139 1.46, C141 1.47, Ta120 2.15, Zr95 2.66"}, "bader_charges_e": {"Zr95": 2.66, "O101": -1.36, "H109": 0.66, "Ta120": 2.71, "N140": -1.24}, "gap_eV": {"r²SCAN+rVV10": 2.65, "HSE06-D3(BJ)": 3.59}, "band_edges_from_the_vacuum_eV": {"r²SCAN+rVV10": {"highest_filled": -4.69, "lowest_empty": -2.04}, "HSE06-D3(BJ)": {"highest_filled": -5.26, "lowest_empty": -1.68}}, "dipole_e_Å": 0.4}, {"state": "the path's start", "is": "a minimum", "energy_eV": 0.12, "lengths_Å": {"H109–N140": 1.68, "O101–H109": 1.02, "Zr95–N140": 3.72, "Ta120–N140": 2.14}}, {"state": "the saddle", "is": "a saddle", "energy_eV": 0.12, "lengths_Å": {"H109–N140": 1.54, "O101–H109": 1.07, "Zr95–N140": 3.64, "Ta120–N140": 2.17}, "angles_deg": {"O101–H109–N140": 176, "Zr95–N140–H109": 35, "Ta120–N140–H109": 98}, "bonded_neighbours_Å": {"Zr95": "O92 2.07, O101 2.11, O107 2.11, O77 2.14, O87 2.17, O115 2.24, O83 2.25", "O101": "H109 1.07, Zr95 2.11, Zr98 2.13", "H109": "O101 1.07", "Ta120": "O115 1.98, O107 2.11, N131 2.01, N149 2.02, N140 2.17, N122 2.26", "N140": "C139 1.46, C141 1.47, Ta120 2.17"}, "bader_charges_e": {"Zr95": 2.66, "O101": -1.35, "H109": 0.62, "Ta120": 2.73, "N140": -1.26}, "gap_eV": {"r²SCAN+rVV10": 2.64, "HSE06-D3(BJ)": 3.57}, "dipole_e_Å": 0.53}, {"state": "the path's end", "is": "a minimum", "energy_eV": -0.41, "lengths_Å": {"H109–N140": 1.04, "O101–H109": 1.76, "Zr95–N140": 3.78, "Ta120–N140": 2.46}, "bonded_neighbours_Å": {"Zr95": "O101 1.98, O92 2.06, O107 2.12, O77 2.15, O87 2.18, O115 2.36, O83 2.37", "O101": "Zr95 1.98, Zr98 2.06", "H109": "N140 1.04", "Ta120": "O115 1.91, O107 2.13, N131 2.01, N149 2.02, N122 2.15, N140 2.46", "N140": "H109 1.04, C139 1.47, C141 1.47, Ta120 2.46"}, "bader_charges_e": {"Zr95": 2.63, "O101": -1.29, "H109": 0.52, "Ta120": 2.71, "N140": -1.24}, "gap_eV": {"r²SCAN+rVV10": 3.05, "HSE06-D3(BJ)": 3.99}, "dipole_e_Å": 0.8}, {"state": "the surface after the step", "is": "a minimum", "bonded_neighbours_Å": {"Zr95": "O101 1.95, O92 2.08, O77 2.14, O107 2.17, O87 2.19, O115 2.30, O83 2.42", "O101": "Zr95 1.95, Zr98 2.04", "Ta120": "O115 1.90, O107 2.09, N149 1.98, N122 2.00, N131 2.01"}, "bader_charges_e": {"Zr95": 2.62, "O101": -1.26, "Ta120": 2.66}, "gap_eV": {"r²SCAN+rVV10": 3.31, "HSE06-D3(BJ)": 4.25}, "band_edges_from_the_vacuum_eV": {"r²SCAN+rVV10": {"highest_filled": -4.97, "lowest_empty": -1.66}, "HSE06-D3(BJ)": {"highest_filled": -5.56, "lowest_empty": -1.32}}, "dipole_e_Å": 0.63, "other_bonds_since_the_reactants": "Zr99–N122 parted"}, {"state": "the leaving gas", "is": "a molecule of C₂H₇N", "lengths_Å": {"H109–N140": 1.01}, "bonded_neighbours_Å": {"H109": "N140 1.01", "N140": "H109 1.01, C141 1.45, C139 1.45"}, "bader_charges_e": {"H109": 0.39, "N140": -1.14}, "homo_lumo_gap_eV": {"r²SCAN+rVV10": 5.13, "HSE06-D3(BJ)": 5.61}}]}, "structures": {"about": "Positions in Å of the reacting groups and the atoms that hold them, with the vacuum along +z. The slab is periodic in its plane, so two bonded atoms may be printed a cell apart. The minima and saddles are r²SCAN+rVV10's.", "the path's start": "Zr95 6.78 8.09 15.49; Zr98 3.82 10.68 15.85; O101 5.53 9.54 16.41; O107 7.25 6.62 16.92; H109 5.70 9.37 17.41; O115 8.10 8.97 17.06; Ta120 7.76 7.80 18.62; N122 9.46 6.32 18.38; N131 8.84 8.92 19.90; C139 4.87 8.70 19.73; N140 6.08 9.07 19.01; C141 6.29 10.51 19.20; H142 5.02 8.71 20.82; H143 4.52 7.70 19.45; H144 4.06 9.41 19.51; H145 6.32 10.75 20.27; H146 7.20 10.85 18.72; H147 5.45 11.09 18.78; N149 6.72 6.40 19.64", "the saddle": "Zr95 6.77 8.10 15.50; Zr98 3.83 10.68 15.85; O101 5.52 9.52 16.42; O107 7.24 6.63 16.93; H109 5.69 9.33 17.45; O115 8.11 8.96 17.07; Ta120 7.76 7.79 18.62; N122 9.47 6.34 18.38; N131 8.80 8.92 19.91; C139 4.83 8.65 19.66; N140 6.03 9.06 18.93; C141 6.25 10.49 19.19; H142 5.02 8.55 20.74; H143 4.44 7.70 19.30; H144 4.04 9.40 19.54; H145 6.31 10.69 20.27; H146 7.15 10.85 18.70; H147 5.41 11.09 18.81; N149 6.74 6.40 19.67", "the path's end": "Zr95 6.70 8.16 15.54; Zr98 3.89 10.65 15.84; O101 5.56 9.57 16.34; O107 7.31 6.67 16.92; H109 5.88 9.62 18.07; O115 8.18 9.00 17.18; Ta120 7.92 7.78 18.62; N122 9.50 6.34 18.44; N131 8.91 8.80 20.05; C139 4.99 9.12 19.85; N140 6.17 9.46 19.05; C141 6.73 10.74 19.53; H142 5.30 8.79 20.85; H143 4.42 8.33 19.39; H144 4.33 9.99 19.96; H145 7.06 10.62 20.57; H146 7.55 11.05 18.90; H147 5.96 11.52 19.50; N149 6.61 6.58 19.58"}, "notes_on_the_results": {"doubts": ["By the surface after the step, Zr99–N122 parted too. The equation doesn't show that, and the energies include it.", "This path's product lies 0.8 eV above the lowest that was found in r²SCAN+rVV10, so the rise to it is this path's alone, and the step's may be far lower."]}, "run_times": ["search for the lowest product with the learned potential PET-MAD and D3(BJ), 2 runs (156 to 166 atoms): 1,271 to 1,532 s each on 16 vCPUs (AMD EPYC, Intel Xeon).", "first guesses at the step's saddles with the learned potential PET-MAD and D3(BJ), 2 runs (156 to 166 atoms): 1,052 to 1,169 s each on 16 vCPUs (AMD EPYC).", "relaxations with a learned potential, and not DFT, 2 runs (146 to 156 atoms): 11 to 75 s each on one shared H100.", "checks of the proposed structures with the learned potential PET-MAD and D3(BJ), 3 runs (156 to 166 atoms): 82 to 300 s each on 8 vCPUs (AMD EPYC).", "r²SCAN+rVV10 relaxation in VASP, with the learned potential PET-MAD choosing the steps, 9 runs (120 to 156 atoms): 589 to 1,650 s each on 32 vCPUs (AMD EPYC, Intel Xeon).", "r²SCAN+rVV10 single point in VASP, after a rough start in RPBE, 18 runs (120 to 156 atoms): 284 to 3,073 s each on 32 vCPUs (AMD EPYC, Intel Xeon).", "r²SCAN+rVV10 relaxation of a molecule in VASP, with the learned potential PET-MAD choosing the steps, 3 runs (10 to 46 atoms): 121 to 4,478 s each on 8 vCPUs (AMD EPYC, Intel Xeon).", "r²SCAN+rVV10 single point of a molecule in VASP, after a rough start in RPBE, 4 runs (10 to 46 atoms): 64 to 8,019 s each on 8 vCPUs (AMD EPYC, Intel Xeon).", "relaxations with the learned potential PET-MAD and D3(BJ), 2 runs (146 to 156 atoms): 225 to 523 s each on 16 vCPUs (AMD EPYC, Intel Xeon).", "search for the step's paths with the learned potential PET-MAD and D3(BJ) (156 atoms): 6,998 s on 16 vCPUs (Intel Xeon).", "searches for saddles and their ends with a learned potential, and not DFT, 3 runs (156 atoms): 23 to 345 s each on one shared H100.", "turning groups about their bonds, with no energies: 5 s on 4 vCPUs (AMD EPYC).", "r²SCAN+rVV10 search for saddles and their ends in VASP, with the learned potential PET-MAD choosing the steps (156 atoms): 11,460 s on 32 vCPUs (AMD EPYC).", "r²SCAN+rVV10 relaxation in VASP, by a preconditioned L-BFGS (146 atoms): 1,217 s on 32 vCPUs (AMD EPYC).", "rev-vdW-DF2 single point in VASP, after a rough start in RPBE, 5 runs (146 to 156 atoms): 802 to 1,728 s each on 16 vCPUs (AMD EPYC, Intel Xeon).", "RPBE single point in VASP, after a rough start in RPBE, 5 runs (146 to 156 atoms): 727 to 1,109 s each on 16 vCPUs (AMD EPYC, Intel Xeon).", "HSE06-D3(BJ) single point in VASP, after a rough start in RPBE, 5 runs (146 to 156 atoms): 4,555 to 5,579 s each on 32 vCPUs (AMD EPYC, Intel Xeon).", "rev-vdW-DF2 single point of a molecule in VASP, after a rough start in RPBE (10 atoms): 66 s on 8 vCPUs (AMD EPYC).", "RPBE single point of a molecule in VASP, after a rough start in RPBE (10 atoms): 33 s on 8 vCPUs (AMD EPYC).", "HSE06-D3(BJ) single point of a molecule in VASP, after a rough start in RPBE (10 atoms): 47 s on 8 vCPUs (AMD EPYC).", "r²SCAN+rVV10 force constants by finite differences in VASP, 4 runs (146 to 156 atoms): 1,841 to 11,540 s each on 32 vCPUs (AMD EPYC, Intel Xeon).", "r²SCAN+rVV10 force constants by finite differences in VASP (10 atoms): 1,930 s on 8 vCPUs (AMD EPYC)."]}